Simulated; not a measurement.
{"material": "amorphous SiO₂/largely crystalline HfO₂ with an oxide layer of 50% Nd and 50% Sc", "family": "dipole layers between amorphous silica and largely crystalline hafnia", "design": {"dopant": "Sc", "codopant": "Nd", "share": 50}, "added_cations_1e14_per_cm2": {"Nd": 3.63, "Sc": 3.63}, "method": "Learned potentials made this structure. NEP89 quenched the two films, and PET-MAD relaxed them, and then, with every mass set to 25 u, melted the middle of the stack at 5000 K, held it at 3200 K for 4.5 ps, cooled it to 1400 K in 9 ps and then to 100 K, and relaxed it. r²SCAN in our DFT code at 500 eV (PAW, Γ point, dipole correction) then relaxed it for up to 12 steps, towards 0.12 eV/Å. Atoms tagged 0 stayed where the potentials put them, and those tagged 2 moved as one body. The undoped stacks' and crystalline oxides' values were calculated beforehand in our DFT code, with the same PAW files. A threshold shift is the vacuum step of a blank, which is the same stack with a layer of HfO₂, less this stack's. The learned potential is poor for open 4f shells, so it melted La in place of Nd, and only the DFT relaxation tells the two apart. There Nd is trivalent, with its 4f electrons held in the core, so their levels are left out of the gap.", "check_against_measurements": "This method missed its check: for six elements, differences between mean shifts were 0.32 V off, where 0.25 was allowed and predicting no change gives 0.44. That supports a large change's direction, and not its size. The other quantities are unchecked. No measured shift was compared for Nd. Measured with Sc alone, in other stacks: −0.05 V for a whole film of its oxide, with fixed charge taken out (Adachi et al., ECS Transactions 11(4), 157, 2007).", "limits": "There is no silicon channel, gate metal or fixed charge, and the layer was put at the interface by hand. The potentials have no explicit long-range electrostatics. PET-MAD's energies favour large dipoles more than r²SCAN's do, so it probably exaggerates differences between layers. The slab's free faces can set its gap. The melt's height is fixed by an assumed volume for each oxide, which the added thickness mostly repeats.", "note": "This is one small glass. Its step scatters from glass to glass by 0.6 to 1.2 V, depending on the layer, so only the mean of many is a prediction. A state's shares are as our DFT code divides it among the atoms, and another division would give other shares.", "caution": "Some of these results are doubtful; see the notes after them.", "zero_of_the_shifts": "The blank only adds HfO₂ to HfO₂, which should shift nothing, yet its vacuum step lies 0.26 ± 0.05 V from that of the stack with no layer, for an unknown cause. So the zero of these shifts is unsure by about that much, and those from the blank were mostly more negative than the measured ones.", "threshold_shift_of_all_cells_V": {"mean": -0.433, "standard_error": 0.063, "cells": 128, "mean_from_the_stack_with_no_layer": -0.168}, "r2SCAN": {"vacuum_step_hafnia_less_silica_eV": -0.29, "slab_gap_eV": 4.153, "highest_filled_state_shares": {"O": 0.93, "Si": 0.0, "Hf": 0.06, "Nd": 0.01, "Sc": 0.0}, "lowest_empty_state_shares": {"O": 0.53, "Si": 0.09, "Hf": 0.15, "Nd": 0.12, "Sc": 0.12}, "threshold_shift_V": -1.259, "largest_force_left_eV_per_angstrom": 0.075, "dopants": {"Nd": {"effective_coordination_number": 5.65, "oxygen_bond_angstrom": 2.407, "share_of_its_oxygens_on_Si": 0.48, "share_of_its_oxygens_on_Hf": 0.57}, "Sc": {"effective_coordination_number": 4.89, "oxygen_bond_angstrom": 2.085, "share_of_its_oxygens_on_Si": 0.53, "share_of_its_oxygens_on_Hf": 0.58}}, "Si_O_Si_bridges": 40, "oxygens_on_one_Si": 16, "O_O_bonds": 0}, "structure_from_the_learned_potentials": {"cell_angstrom": [10.5, 10.5, 29.0], "elements": "O O Si O O O O O O O Si O O O Si Si O O Si Si O O Si Si O O Si O Si Si O Si Si Si Si Si O Si Si O Si O Si O O O O O Si O O O O O O Si O O O O O O O Si O O Si O O O O O Hf O O Hf O O O O O Hf Hf Hf O Hf O O O O Hf O O O Hf O O Hf Hf O O O O O O O Hf O O O Hf Hf Hf O O O O O O O O Hf O O O Hf Hf Hf O Hf O Hf O O Hf O O O O Hf Hf Hf O O O O O O O O O Nd Nd Nd O O Nd O O Sc Sc O Sc Sc", "tags": "01011101001011010000100101111100011100000000010100001111011111011111100021121221221111222221221111221121121221112112212122112112122221121122122111111111111111111111", "positions_angstrom": [[8.918, 8.432, 8.32], [5.778, 2.426, 16.256], [9.775, 1.052, 7.086], [7.825, 10.116, 10.021], [9.623, 8.432, 10.887], [5.592, 0.617, 11.07], [4.837, 8.443, 7.918], [2.725, 0.258, 12.735], [6.283, 1.078, 8.534], [0.777, 1.049, 6.499], [6.546, 7.703, 11.896], [5.702, 6.305, 5.489], [0.829, 0.234, 10.903], [4.46, 7.003, 9.901], [7.134, 6.383, 6.362], [3.928, 9.28, 16.416], [3.78, 4.45, 5.234], [2.109, 9.531, 5.374], [1.842, 8.138, 6.215], [5.511, 2.351, 7.888], [0.596, 9.342, 13.112], [2.535, 3.349, 7.188], [4.111, 5.93, 5.885], [8.559, 3.381, 10.375], [6.579, 3.515, 7.665], [4.605, 7.764, 16.365], [0.369, 1.467, 9.948], [4.975, 4.043, 11.714], [1.673, 9.81, 11.995], [8.436, 8.646, 9.845], [4.159, 5.885, 7.509], [8.142, 3.76, 7.387], [2.794, 3.078, 8.757], [5.945, 1.06, 15.337], [3.306, 4.13, 11.443], [1.211, 5.55, 13.274], [8.94, 2.442, 6.787], [2.239, 0.499, 6.072], [9.228, 8.556, 6.729], [8.087, 7.658, 5.96], [5.133, 6.892, 8.352], [8.111, 5.044, 6.362], [3.501, 2.99, 5.924], [4.367, 2.756, 8.957], [4.866, 2.257, 6.414], [10.044, 2.698, 10.711], [2.849, 6.98, 5.566], [7.803, 4.396, 11.443], [3.508, 9.333, 8.247], [3.264, 0.193, 7.353], [6.653, 6.576, 7.904], [2.259, 8.384, 7.784], [7.211, 7.672, 10.413], [8.177, 10.056, 17.394], [0.507, 4.369, 14.143], [3.924, 8.312, 10.794], [0.204, 7.961, 6.272], [2.763, 4.29, 9.909], [7.553, 2.155, 10.442], [6.076, 6.225, 12.38], [5.096, 8.487, 11.921], [3.763, 7.291, 18.907], [8.663, 4.085, 8.898], [6.775, 0.814, 10.049], [3.683, 9.613, 9.812], [2.809, 2.746, 12.088], [6.436, 4.619, 12.348], [1.738, 1.999, 9.276], [2.593, 5.317, 12.353], [9.102, 10.183, 6.477], [2.8, 1.732, 5.141], [9.939, 0.973, 8.706], [10.455, 7.986, 23.432], [1.043, 7.253, 16.956], [0.094, 2.197, 17.937], [6.955, 2.738, 23.434], [10.483, 5.166, 18.182], [1.708, 4.031, 23.806], [3.455, 1.263, 22.045], [3.325, 4.804, 18.002], [10.453, 9.237, 21.848], [3.455, 2.737, 23.432], [3.925, 3.289, 16.55], [10.47, 9.306, 19.614], [1.793, 10.479, 20.064], [9.245, 1.181, 16.698], [8.705, 1.592, 23.859], [3.455, 6.514, 22.047], [6.956, 6.513, 22.046], [8.703, 9.281, 23.806], [8.705, 5.4, 22.334], [1.498, 7.921, 19.796], [10.456, 6.515, 22.043], [1.704, 1.59, 23.857], [1.862, 1.231, 18.219], [5.314, 2.607, 20.092], [5.187, 5.207, 20.022], [10.389, 3.588, 19.607], [3.455, 7.987, 23.434], [5.205, 1.591, 23.858], [6.798, 7.368, 18.09], [3.649, 2.225, 18.296], [10.454, 1.264, 22.046], [8.532, 5.923, 16.294], [0.015, 6.265, 12.458], [5.206, 6.841, 23.858], [5.221, 6.106, 18.098], [6.954, 9.236, 21.85], [10.454, 3.988, 21.852], [9.726, 7.963, 14.97], [8.566, 6.127, 18.382], [9.694, 7.997, 12.816], [6.956, 7.986, 23.433], [1.751, 5.118, 20.212], [8.917, 10.421, 20.234], [5.201, 4.031, 23.807], [8.702, 4.033, 23.808], [5.264, 10.213, 16.088], [6.955, 1.264, 22.047], [1.692, 2.609, 19.809], [8.707, 6.84, 23.859], [5.205, 0.15, 22.334], [8.632, 2.621, 19.616], [3.336, 9.856, 17.849], [3.455, 3.987, 21.849], [3.565, 3.592, 19.804], [6.95, 3.612, 19.849], [1.704, 0.151, 22.331], [5.028, 10.098, 20.175], [5.205, 5.401, 22.334], [5.204, 9.281, 23.807], [8.704, 0.152, 22.334], [6.955, 3.986, 21.851], [6.964, 4.702, 18.11], [3.342, 9.1, 19.76], [1.703, 9.281, 23.805], [10.484, 0.552, 15.315], [9.198, 7.863, 19.112], [3.455, 9.235, 21.849], [10.455, 2.737, 23.434], [1.838, 6.349, 18.632], [1.704, 5.401, 22.334], [1.704, 6.84, 23.859], [5.072, 1.363, 14.04], [2.398, 1.893, 16.247], [0.498, 10.065, 17.749], [8.601, 2.917, 16.115], [7.456, 0.531, 15.15], [2.709, 9.359, 15.382], [1.737, 6.558, 14.443], [3.207, 4.042, 14.864], [4.076, 6.115, 14.507], [7.07, 9.448, 19.392], [1.508, 2.186, 14.212], [8.654, 5.156, 20.171], [2.46, 8.396, 11.529], [7.439, 8.695, 15.758], [5.226, 5.116, 16.29], [7.605, 8.224, 13.026], [0.798, 9.177, 15.812], [4.316, 1.355, 12.291], [6.608, 4.266, 13.897], [7.199, 4.19, 15.887], [10.499, 6.086, 15.752]]}, "structure_after_r2SCAN": {"cell_angstrom": [10.5, 10.5, 29.0], "elements": "O O Si O O O O O O O Si O O O Si Si O O Si Si O O Si Si O O Si O Si Si O Si Si Si Si Si O Si Si O Si O Si O O O O O Si O O O O O O Si O O O O O O O Si O O Si O O O O O Hf O O Hf O O O O O Hf Hf Hf O Hf O O O O Hf O O O Hf O O Hf Hf O O O O O O O Hf O O O Hf Hf Hf O O O O O O O O Hf O O O Hf Hf Hf O Hf O Hf O O Hf O O O O Hf Hf Hf O O O O O O O O O Nd Nd Nd O O Nd O O Sc Sc O Sc Sc", "tags": "01011101001011010000100101111100011100000000010100001111011111011111100021121221221111222221221111221121121221112112212122112112122221121122122111111111111111111111", "positions_angstrom": [[8.918, 8.432, 8.32], [6.171, 2.168, 16.072], [9.775, 1.052, 7.086], [7.896, 10.134, 9.998], [9.646, 8.392, 10.868], [5.636, 0.529, 11.024], [4.837, 8.443, 7.918], [2.703, 0.256, 12.72], [6.283, 1.078, 8.534], [0.777, 1.049, 6.499], [6.572, 7.655, 11.897], [5.702, 6.305, 5.489], [0.835, 0.197, 10.893], [4.484, 6.985, 9.896], [7.134, 6.383, 6.362], [4.248, 9.034, 16.086], [3.78, 4.45, 5.234], [2.109, 9.531, 5.374], [1.842, 8.138, 6.215], [5.511, 2.351, 7.888], [0.664, 9.189, 13.068], [2.535, 3.349, 7.188], [4.111, 5.93, 5.885], [8.606, 3.368, 10.36], [6.579, 3.515, 7.665], [5.02, 7.559, 15.996], [0.391, 1.439, 9.942], [5.096, 4.024, 11.522], [1.697, 9.764, 11.97], [8.455, 8.642, 9.849], [4.159, 5.885, 7.509], [8.142, 3.76, 7.387], [2.794, 3.078, 8.757], [6.28, 0.84, 15.093], [3.432, 4.092, 11.348], [1.385, 5.516, 13.117], [8.94, 2.442, 6.787], [2.239, 0.499, 6.072], [9.228, 8.556, 6.729], [8.087, 7.658, 5.96], [5.133, 6.892, 8.352], [8.111, 5.044, 6.362], [3.501, 2.99, 5.924], [4.367, 2.756, 8.957], [4.866, 2.257, 6.414], [10.078, 2.676, 10.696], [2.849, 6.98, 5.566], [7.9, 4.455, 11.366], [3.508, 9.333, 8.247], [3.264, 0.193, 7.353], [6.653, 6.576, 7.904], [2.259, 8.384, 7.784], [7.211, 7.682, 10.403], [8.41, 9.848, 17.176], [0.692, 4.321, 13.986], [3.962, 8.297, 10.786], [0.204, 7.961, 6.272], [2.764, 4.3, 9.866], [7.561, 2.17, 10.453], [6.085, 6.167, 12.371], [5.129, 8.448, 11.925], [4.116, 6.996, 18.575], [8.663, 4.085, 8.898], [6.822, 0.809, 10.034], [3.706, 9.605, 9.809], [2.936, 2.715, 12.003], [6.513, 4.568, 12.236], [1.759, 1.975, 9.267], [2.806, 5.304, 12.263], [9.102, 10.183, 6.477], [2.8, 1.732, 5.141], [9.939, 0.973, 8.706], [10.845, 7.629, 23.124], [1.387, 7.037, 16.753], [0.486, 1.969, 17.588], [7.345, 2.381, 23.126], [10.816, 4.904, 17.816], [2.098, 3.674, 23.498], [3.845, 0.906, 21.736], [3.679, 4.492, 17.75], [10.844, 8.88, 21.54], [3.845, 2.38, 23.124], [4.262, 2.991, 16.267], [10.853, 8.984, 19.314], [2.176, 10.158, 19.753], [9.526, 0.945, 16.464], [9.095, 1.235, 23.55], [3.845, 6.157, 21.738], [7.346, 6.156, 21.738], [9.094, 8.924, 23.498], [9.096, 5.044, 22.025], [1.883, 7.606, 19.546], [10.846, 6.158, 21.734], [2.094, 1.233, 23.548], [2.21, 0.929, 17.896], [5.686, 2.28, 19.777], [5.553, 4.878, 19.754], [10.77, 3.289, 19.268], [3.845, 7.63, 23.125], [5.595, 1.234, 23.55], [7.12, 7.093, 17.857], [4.013, 1.913, 17.987], [10.845, 0.907, 21.738], [8.791, 5.669, 16.056], [0.189, 6.19, 12.273], [5.596, 6.484, 23.55], [5.567, 5.772, 17.867], [7.344, 8.879, 21.542], [10.844, 3.631, 21.544], [9.876, 7.769, 14.86], [8.886, 5.834, 18.125], [9.774, 7.842, 12.764], [7.346, 7.629, 23.125], [2.066, 4.777, 19.896], [9.315, 10.097, 19.942], [5.591, 3.674, 23.499], [9.092, 3.676, 23.5], [5.567, 9.986, 15.777], [7.345, 0.907, 21.738], [2.049, 2.277, 19.504], [9.098, 6.483, 23.55], [5.595, -0.207, 22.025], [9.008, 2.292, 19.229], [3.666, 9.56, 17.533], [3.845, 3.63, 21.54], [3.92, 3.252, 19.506], [7.326, 3.26, 19.547], [2.094, -0.206, 22.023], [5.43, 9.745, 19.854], [5.595, 5.044, 22.026], [5.594, 8.924, 23.498], [9.094, -0.205, 22.025], [7.345, 3.629, 21.542], [7.297, 4.405, 17.838], [3.726, 8.802, 19.448], [2.093, 8.924, 23.496], [10.8, 0.391, 15.099], [9.542, 7.558, 18.835], [3.845, 8.878, 21.541], [10.845, 2.38, 23.126], [2.196, 6.069, 18.361], [2.094, 5.044, 22.026], [2.094, 6.484, 23.55], [5.309, 1.272, 13.891], [2.765, 1.588, 15.948], [0.808, 9.796, 17.46], [8.948, 2.686, 15.809], [7.766, 0.276, 14.864], [3.022, 9.042, 15.069], [1.911, 6.504, 14.288], [3.351, 3.87, 14.725], [4.245, 5.921, 14.384], [7.484, 9.079, 19.152], [1.635, 2.144, 14.116], [9.045, 4.805, 19.865], [2.497, 8.372, 11.491], [7.615, 8.443, 15.614], [5.52, 4.857, 16.043], [7.666, 8.095, 13.02], [1.085, 8.934, 15.495], [4.37, 1.253, 12.245], [6.714, 4.1, 13.733], [7.503, 3.946, 15.665], [10.778, 5.82, 15.635]]}, "notes_on_the_results": {"known_limit": "Where our DFT code holds a lanthanide's 4f shell in the core, it uses pslibrary's PAW files with an added f projector. That projector was set by agreement with VASP, so a repeat in VASP isn't wholly independent. "}, "run_times": ["melt and quench of 2 cells with the learned potential PET-MAD, 64 runs (164 atoms): 2,202 to 6,378 s each on 4 vCPUs (AMD EPYC, Intel Xeon).", "r²SCAN relaxation in our DFT code, 128 runs (164 atoms): 132 to 704 s each on 16 vCPUs (AMD EPYC, Intel Xeon).", "HSE06 single point in our DFT code, 4 runs (164 atoms): 435 to 778 s each on 16 vCPUs (AMD EPYC)."]}